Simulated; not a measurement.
{"property": "migration barrier of a dopant or an impurity", "host": "TiSi2", "host_structure": "C54", "guest": "Au", "defect": "Au on a site of Ti, paired with a vacancy of Ti", "definition": "The highest point of the lowest path that was found on which the guest can travel without end in at least one direction, counted from the defect's lowest form (a form is a relaxed local minimum). As for diffusion in equilibrium, the path needn't pass through that form, though a guest that starts there has to get out of it first. Only paths on which the vacancy stays within 4.9 Å of the guest's site count, so the path has any way that the vacancy needs round the guest as well as their exchange. At most one host atom may be on a site of another element, and it has to stay near the guest. It leaves out the energy to form the vacancy.", "method": "Plane-wave PAW DFT in our DFT code, on the host's r²SCAN lattice, with the supercell fixed and all atoms free. Forms were relaxed from many starts and joined by climbing-image elastic bands, in r²SCAN at 420 eV, in 96 sites with 2×2×2 k-points. In all it took 25 relaxations and 41 bands in r²SCAN. r²SCAN's barrier is from single points on the deciding structures, at 520 eV with 4×4×4 k-points. It has no spin polarisation. There is no zero-point, thermal, spin–orbit or added dispersion term.", "known_errors": "r²SCAN missed 10 measured activation energies of solutes in Cu and Al by 0.23 eV on average (at worst 0.56 too low). No other host was checked. The search can miss a lower form or path. A second one, with other random starts and twice the effort, moved 3 of 97 barriers by over 0.1 eV. VASP, on the same structures, came within 0.02 eV of 18 r²SCAN barriers of closed-shell defects in hosts with a gap, on average, and 0.11 at worst.", "migration_barrier_eV": {"r2SCAN": 4.42}, "r2SCAN_barrier_is_for_travel": "along [0 1 1]", "highest_hop_in_which_the_guest_moves": {"top_over_the_lowest_form_eV": {"r2SCAN": 1.22}, "top_over_its_own_lower_end_in_r2SCAN_as_relaxed_eV": 1.23}, "directions": {"about": "These are r²SCAN's as relaxed, and those by extent count from form A. Directions and planes are in the conventional cell, and stand for their equivalents, which together may span more dimensions than one path does. All but the lowest had a lighter search, and so are upper bounds.", "r2SCAN_barriers_by_extent_of_travel_eV": {"along [0 1 1]": 4.36, "in all three dimensions": 4.42}}, "path": {"about": "Structures and energies here are r²SCAN's as relaxed, before the final single points, and energies count from form A. A letter stands for all of a form's copies by symmetry, and a hop may be taken either way. Up to five of the lowest forms are listed, with those on the path. Other atoms than those named may lie well off their sites.", "forms": {"A": {"r2SCAN_energy_eV": 0.0, "is": "Au on a site of Ti, with a site of Ti empty 3.2 Å from its own. Nearest to the guest are 10 Si at 2.58 to 3.01 Å and at least 2 Ti at 3.19 to 3.21 Å."}, "B": {"r2SCAN_energy_eV": 0.25, "is": "Au on a site of Ti, with a site of Ti empty 4.9 Å from its own. Nearest to the guest are 10 Si at 2.61 to 3.00 Å and 4 Ti at 3.16 to 3.25 Å."}, "C": {"r2SCAN_energy_eV": 0.28, "is": "Au on a site of Ti, with a site of Ti empty 4.8 Å from its own. Nearest to the guest are 4 Si at 2.59 to 2.64 Å, 6 Si at 2.88 to 3.08 Å and 3 Ti at 3.16 to 3.19 Å."}, "D": {"r2SCAN_energy_eV": 0.34, "is": "Au on a site of Ti, with a site of Ti empty 4.8 Å from its own. Nearest to the guest are 4 Si at 2.61 to 2.63 Å, 6 Si at 2.93 to 2.99 Å and 4 Ti at 3.17 to 3.20 Å."}, "E": {"r2SCAN_energy_eV": 0.4, "is": "Au on a site of Ti, with a site of Ti empty 4.7 Å from its own. Nearest to the guest are 10 Si at 2.58 to 3.13 Å and 3 Ti at 3.16 to 3.20 Å."}}, "hops": [{"hop": 1, "between": ["A", "C"], "largest_moves": "Ti by 3.2 Å", "r2SCAN_energies_along_it_eV": [0.0, 0.5, 2.06, 3.6, 4.15, 3.93, 3.24, 2.19, 0.77, 0.28]}, {"hop": 2, "between": ["E", "C"], "largest_moves": "Ti by 3.3 Å", "r2SCAN_energies_along_it_eV": [0.4, 0.6, 1.36, 3.15, 3.96, 4.36, 3.68, 2.01, 0.58, 0.28], "is_the_highest": true}, {"hop": 3, "between": ["E", "B"], "largest_moves": "Ti by 3.3 Å", "r2SCAN_energies_along_it_eV": [0.4, 0.72, 1.98, 3.6, 4.19, 3.84, 2.79, 1.23, 0.48, 0.25]}, {"hop": 4, "between": ["A", "B"], "largest_moves": "Ti by 3.3 Å", "r2SCAN_energies_along_it_eV": [0.0, 0.46, 1.84, 3.49, 4.23, 3.87, 2.86, 1.21, 0.55, 0.25]}, {"hop": 5, "between": ["A", "A"], "largest_moves": "Au by 3.0 Å", "r2SCAN_energies_along_it_eV": [0.0, 0.15, 0.5, 0.95, 1.23, 0.95, 0.49, 0.15, 0.0]}], "a_sequence_of_hops_that_repeats": [1, 2, 3, 4, 5], "at_the_highest_saddle": "Nearest to the guest are 10 Si at 2.55 to 3.02 Å and 3 Ti at 3.16 to 3.18 Å."}, "r2SCAN_as_relaxed_by_sites_in_the_supercell_eV": {"96": 4.36}, "structures": {"about": "The cells are the host's r²SCAN ones. The atoms are those within 4.5 Å of the guest, in Å from it, as r²SCAN relaxed them. The saddle needn't lie beside the lowest form.", "space_group": "Fddd (70)", "conventional_cell_ang": [[4.78, 0.0, 0.0], [0.0, 8.231, 0.0], [0.0, 0.0, 8.519]], "supercell_ang": [[0.0, 8.231, -8.519], [0.0, -8.231, -8.519], [-9.56, 8.231, 0.0]], "lowest_form": ["Au 0.00 0.00 0.00", "Si 1.31 -0.76 -2.08", "Si -1.22 0.91 -2.10", "Si -1.20 -0.79 2.21", "Si 1.27 0.83 2.22", "Si -2.41 -1.52 -0.05", "Si -0.05 -2.87 0.02", "Si -2.48 1.49 0.11", "Si 2.57 -1.41 0.12", "Si 2.55 1.49 0.02", "Si 0.04 3.01 0.07", "Ti 1.21 2.11 -2.06", "Ti 1.21 -2.04 2.17", "Ti -1.13 2.13 2.20", "Si 1.22 -3.33 -2.09", "Si -3.53 -0.66 -2.09", "Si -1.17 3.42 -2.07", "Si -1.16 -3.35 2.21", "Si -3.54 0.73 2.20", "Si 3.62 0.73 -2.09", "Si 1.25 3.41 2.19", "Si 3.64 -0.65 2.22", "Si -0.06 -1.38 -4.11", "Si 0.04 1.34 -4.20"], "highest_saddle": ["Au 0.00 0.00 0.00", "Si 1.15 -0.78 -2.14", "Si 1.15 0.86 2.20", "Si -1.35 -0.77 2.18", "Si -2.52 1.05 0.16", "Si -1.46 1.09 -2.13", "Si 2.45 -1.42 0.09", "Si 2.42 1.49 0.01", "Si -0.10 -2.92 0.01", "Si -2.65 -1.45 -0.03", "Si -0.12 3.02 0.05", "Ti 1.09 -2.04 2.15", "Ti -1.28 -2.00 -2.10", "Ti 1.12 2.13 -2.09", "Ti -1.30 2.09 2.12", "Si 1.10 -3.33 -2.12", "Si 3.49 0.76 -2.09", "Si -1.31 -3.35 2.12", "Si 3.51 -0.65 2.18", "Si 1.12 3.43 2.17", "Si -1.01 3.57 -2.21", "Si -3.71 -0.66 -2.14", "Si -0.12 -1.26 -4.24", "Si -3.74 0.76 2.24", "Si -0.09 1.39 -4.22", "Ti -3.05 3.07 -1.07", "Si -0.07 -1.25 4.28"]}, "warnings_in_any_run_including_those_set_aside": {"cutoff_below_recommended": "The cutoff of 420 eV is below the recommended 500 eV.", "neb_end_point": "The last end point is at least 1.363 eV higher than another geometry on the same side of the energy maximum, so the barrier from this end point is underestimated.", "neb_electronic_states": "The barrier may be based on energies from two different electronic states."}, "run_times": ["a stretch of the search, which is many r²SCAN relaxations and elastic bands, in our DFT code, 4 runs (95 atoms): 1,578 to 6,406 s each on 16 vCPUs (AMD EPYC).", "r²SCAN single point, at the higher cutoff and on the finer mesh, in our DFT code, 10 runs (95 atoms): 151 to 199 s each on 16 vCPUs (AMD EPYC)."]}